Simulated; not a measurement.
{"formula": "AgNI", "space_group": "P2_1/c", "property": "orbital make-up of the electronic states", "method": {"name": "r²SCAN+rVV10, with Löwdin's projections of the states", "program": "our DFT code", "known_error": "In our tests on 61 crystals, our DFT code and VASP agreed within 0.05 eV on a centre and 1 point on a share nine times in ten, but another choice of orbitals often changes a share by 10 to 60% of itself, and typically moves a centre by 0.1 eV, or by 0.3 for an early metal's d and 0.7 for a metal's p."}, "notes": ["Our DFT code projects the states on free atoms' orbitals, made orthogonal by Löwdin's method, and our own script averages over energy, so counts and shares are approximate.", "A shell's centre is the mean energy of the middle 80% of its filled states, over all its element's atoms, and its marks are the means around their 10% and 90% points. Its count includes its share of the bonds, so a formally empty shell has one too.", "What a shell has below the lowest energy that is counted, as in the 2s bands of N, O and F, is left out, so its count can be short.", "Energies are from the valence-band top, and states are counted down to −12 eV. A shell may have gaps between its marks, so its centre is a mean and needn't be a level. Weight in a distant band can pull a mark far out, and the centre too.", "The shares of the highest filled and the lowest empty state are means over any states that are degenerate with them. Those within 0.3 eV can differ, since a flatter band nearby can outweigh that state.", "These states are calculated without spin–orbit coupling, which would split I 5p.", "The remaining notes are on the crystal's structure and ground state.", "r²SCAN+rVV10 puts Cu's and Ag's filled d levels too high, so such a compound's gap is typically 1 to 2 eV too narrow, and can close.", "With spin–orbit coupling a gap in r²SCAN+rVV10 is usually too narrow, so it needn't be nearer the real one than the gap without."], "caution": "Some of these results are doubtful; see the notes after them.", "values": {"filled_shells": {"Ag 4d": {"electrons_per_atom": 9.9, "centre_eV": -3.34, "lower_mark_eV": -4.3, "upper_mark_eV": -1.8}, "N 2p": {"electrons_per_atom": 3.0, "centre_eV": -6.03, "lower_mark_eV": -7.8, "upper_mark_eV": -4.8}, "I 5p": {"electrons_per_atom": 5.4, "centre_eV": -2.17, "lower_mark_eV": -4.3, "upper_mark_eV": -0.5}}, "shares_within_0.3_eV_of_the_valence_band_top_percent": {"I 5p": 74, "Ag 4d": 25, "the rest": 1}, "shares_within_0.3_eV_of_the_conduction_band_bottom_percent": {"I 5p": 34, "Ag 4d": 4, "N 2p": 1, "the rest": 61}, "shares_of_the_highest_filled_state_percent": {"I 5p": 76, "Ag 4d": 23, "the rest": 1}, "shares_of_the_lowest_empty_state_percent": {"I 5p": 32, "Ag 4d": 4, "N 2p": 1, "the rest": 63}}, "structure": {"cell": {"a": 10.244, "b": 4.226, "c": 7.973, "beta": 100.11}, "sites": [["Ag", "4e", 0.0659, 0.144, 0.3732], ["N", "4e", 0.4815, 0.1018, 0.4604], ["I", "4e", 0.1935, 0.607, 0.6213]], "relaxed_in": "r²SCAN+rVV10", "starting_structure": "a calculated one from the Alexandria database"}, "ground_state": {"method": "r²SCAN+rVV10", "program": "our DFT code", "energy_above_hull_meV_per_atom": 23, "magnetic_order": "none"}, "notes_on_the_results": {"notes": ["The rest of the states lies in shells that aren't named, such as most elements' outer s, or in no orbital, as between the atoms. At the conduction-band bottom it is so large that the named shells are a poor description. Most metals' empty p shells aren't projected on, so their neighbours' counts and shares take in part of that weight."]}, "run_times": {"this_property": ["Our DFT code, r²SCAN+rVV10 single point with density of states (12 atoms, 72 k-points, 546-point k-mesh for the density of states): 37 s on 16 vCPUs (Intel Xeon)."]}}